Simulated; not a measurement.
{"formula": "Sc8P4S3", "space_group": "C2/m", "property": "Bader charges", "method": {"name": "r²SCAN, with Bader's analysis of the density", "program": "our DFT code", "known_error": "In our tests on over 100 crystals, our DFT code's and VASP's mean charges of an element differed by 0.01 e in the median, and by about 0.3 e at most, in perchlorates, where our DFT code's match a calculation with all the electrons."}, "notes": ["Sites are numbered by element in the order of the structure's list, and are given only where an element's atoms differ by 0.05 e or more.", "A Bader charge is not an oxidation state: in a salt it's usually smaller, and in an alloy it also counts how the atoms share the space.", "Our own script averages the atoms' charges, and gives any maximum of the density on a bond between two like atoms of a non-metal or metalloid to those atoms.", "Electrons between the atoms, as in an electride, count as an atom's unless the density has a maximum there."], "values": {"mean_charges_e": {"Sc": 1.55, "P": -1.91, "S": -1.58}, "charges_of_unlike_sites_e": {"Sc1": 1.5, "Sc2": 1.7, "Sc3": 1.47, "Sc4": 1.53, "P1": -1.85, "P2": -1.94, "P3": -1.93}, "mean_basin_volumes_Å3": {"Sc": 12.7, "P": 27.4, "S": 25.5}}, "structure": {"cell": {"a": 10.465, "b": 10.478, "c": 7.399, "beta": 134.86}, "sites": [["Sc", "4g", 0, 0.2457, 0], ["Sc", "4h", 0, 0.2536, 0.5], ["Sc", "4i", 0.2465, 0, 0.4887], ["Sc", "4i", 0.249, 0, 0.0029], ["P", "2a", 0, 0, 0], ["P", "2d", 0, 0.5, 0.5], ["P", "4e", 0.25, 0.25, 0], ["S", "2c", 0, 0, 0.5], ["S", "4f", 0.25, 0.25, 0.5]], "relaxed_in": "r²SCAN", "starting_structure": "a calculated one from the Alexandria database"}, "ground_state": {"method": "r²SCAN", "program": "our DFT code", "energy_above_hull_meV_per_atom": 20, "magnetic_order": "none"}, "run_times": {"this_property": ["Our DFT code, r²SCAN single point with Bader charges (15 atoms, 300 k-points): 18 s on 16 vCPUs (AMD EPYC)."]}}